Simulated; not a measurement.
{"formula": "Cs2NaAlAs2", "space_group": "Ibam", "property": "effective masses", "method": {"name": "r²SCAN+rVV10 without spin–orbit coupling or phonons, as the bare bands' conductivity masses, averaged over each edge's carriers at 300 K", "program": "The DFT code and BoltzTraP2 26.3.1", "known_error": "In our tests against HSE06 with spin–orbit coupling, r²SCAN's mean masses were 8% off for the electrons of 12 semiconductors and 13% off for the holes of nine, which were mostly too light."}, "notes": ["A carrier's mass is the harmonic mean over directions.", "The distance to the next band is the least at one k-point, among the states within 0.1 eV of the edge.", "Coordinates of k are in the reciprocal axes of the conventional cell.", "The remaining notes are on the crystal's structure and ground state.", "The gap in r²SCAN+rVV10 is typically 20 to 30% too narrow, by our tests."], "structure": {"cell": {"a": 6.856, "b": 16.257, "c": 6.558}, "sites": [["Cs", "8j", 0.2264, 0.176, 0], ["Na", "4a", 0, 0, 0.25], ["Al", "4b", 0.5, 0, 0.25], ["As", "8j", 0.2002, 0.4161, 0]], "relaxed_in": "r²SCAN+rVV10", "starting_structure": "a calculated one, made by putting other elements into a structure from the Materials Project or the Crystallography Open Database and relaxing it with the learned potential PET-OMat"}, "values": {"electron_mass_mₑ": 0.6, "electron_masses_by_direction_mₑ": {"along c": 0.44, "along a": 0.48, "along b": 1.5}, "electron_density_of_states_mass_mₑ": 0.66, "effective_density_of_conduction_states_at_300_K_per_cm3": 1.3e+19, "conduction_bottom_at": "Γ", "distance_to_the_next_conduction_band_eV": 0.09, "hole_mass_mₑ": 2.1, "hole_masses_by_direction_mₑ": {"along c": 1.2, "along a": 1.8, "along b": 19}, "hole_density_of_states_mass_mₑ": 3.7, "effective_density_of_valence_states_at_300_K_per_cm3": 1.8e+20, "valence_top_at": "near k = (0.38, 0.07, 0)", "distance_to_the_next_valence_band_eV": 0.15}, "ground_state": {"method": "r²SCAN+rVV10", "program": "dft", "energy_above_hull_meV_per_atom": 0, "magnetic_order": "none"}, "run_times": {"this_property": ["r²SCAN+rVV10 single point with band energies, 6 runs (12 atoms, 32 k-points): from 5 s (bands at 32 k-points) to 20 s (bands at 320 k-points) on 16 vCPUs, summing to 93 s.", "r²SCAN+rVV10 single point with band energies (12 atoms, 32 k-points, bands at 1 k-point): 8 s on 4 vCPUs (Intel Xeon).", "BoltzTraP2, band interpolation and Boltzmann transport (12 atoms, 5 bands, 491 irreducible k-points): 9 s on 4 vCPUs (Intel Xeon).", "Together these used 26 vCPU-minutes."]}}